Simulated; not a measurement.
{"formula": "PdCu4Al2", "space_group": "I4/mmm", "property": "electric field gradients and quadrupole couplings", "method": {"name": "r²SCAN", "program": "our DFT code", "known_error": "In our tests on 74 crystals, 83 quadrupole couplings of various elements lay typically 10% from the measured ones, and within 25% four times in five, though small ones can be far off."}, "notes": ["The gradients are for atoms at rest. Vzz is the tensor's principal value of largest size. A coupling is the size of eQVzz/h, for the isotope's tabulated quadrupole moment Q (Stone, IAEA, INDC(NDS)-0833, 2021). A site's number counts its element's sites in the structure's order.", "The gradient at Pd is what is left of large parts that cancel. In our repeats of gradients over 0.3 × 10²¹ V/m² that passed our other checks, our DFT code's and VASP's sizes differed by over a quarter at 3 of 36 sites of Pd and 12 of 55 of Pt."], "caution": "Some of these results are doubtful; see the notes after them.", "structure": {"cell": {"a": 3.006, "c": 19.586}, "sites": [["Pd", "2a", 0, 0, 0], ["Cu", "4e", 0, 0, 0.1497], ["Cu", "4e", 0, 0, 0.2836], ["Al", "4e", 0, 0, 0.4207]], "relaxed_in": "r²SCAN", "starting_structure": "a calculated one from the Alexandria database"}, "values": {"sites": {"Pd": {"Vzz_1e21_V_per_m2": -0.47, "asymmetry": 0.26, "isotope": "105Pd", "quadrupole_coupling_size_MHz": 7.5, "highest_NQR_line_MHz": 2.22}, "Cu1": {"Vzz_1e21_V_per_m2": -1.06, "asymmetry": 0.09, "Vzz_axis": "along c (towards a neighbouring Cu)", "isotope": "63Cu", "quadrupole_coupling_size_MHz": 5.62, "highest_NQR_line_MHz": 2.81}, "Cu2": {"Vzz_1e21_V_per_m2": 0.07, "asymmetry": 0.2, "Vzz_axis": "along c (along its bonds to Al and Cu)", "isotope": "63Cu", "quadrupole_coupling_size_MHz": 0.381, "highest_NQR_line_MHz": 0.192}, "Al": {"Vzz_1e21_V_per_m2": -0.39, "asymmetry": 0.08, "isotope": "27Al", "quadrupole_coupling_size_MHz": 1.37, "highest_NQR_line_MHz": 0.409}}}, "ground_state": {"method": "r²SCAN", "program": "our DFT code", "energy_above_hull_meV_per_atom": 48, "magnetic_order": "none"}, "notes_on_the_results": {"notes": ["At Cu2, a coarser mesh of k-points changes the gradient by 30%.", "By Löwdin's projections, Cu1's d orbitals hold 9.75 electrons, and dxy + dx²−y² − (dxz + dyz)/2 − dz² is −0.01, with z along the axis of Vzz; Cu2's d orbitals hold 9.79 electrons, and dxy + dx²−y² − (dxz + dyz)/2 − dz² is +0.02, with z along the axis of Vzz. These counts move charge from anions to cations, so they compare only between sites with like neighbours, and to about 0.03 electron. A positive imbalance makes Vzz more positive, but uneven p orbitals, which aren't counted, often outweigh it.", "At Pd and Al, a coarser mesh of k-points may change the gradient by up to a quarter, or by 0.04 × 10²¹ V/m² where it is small.", "The remaining notes are on the crystal's structure and ground state.", "The crystal's relaxation began in space group Immm with 7 atoms in the primitive cell, and ended within 0.03 Å of the higher symmetry of space group I4/mmm."]}, "run_times": {"this_property": ["Our DFT code, r²SCAN single point with electric field gradients, 2 runs (7 atoms): 18 s (2,304 k-points) and 52 s (5,400 k-points) on 16 vCPUs (Intel Xeon).", "Our DFT code, r²SCAN single point (7 atoms, 1,040 k-points): 47 s on 16 vCPUs (Intel Xeon).", "Together these used 31 vCPU-minutes."]}}